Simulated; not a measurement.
{"formula": "NaAg2InBr6", "space_group": "R3", "property": "relaxed structure and formation energy", "method": {"name": "r²SCAN+rVV10", "program": "dft"}, "notes": ["A learned potential took the relaxation's first steps, and DFT finished it. No distortion of lower symmetry was looked for, except any that an order of spins or orbitals brings, so the crystal may be unstable against one.", "The hull is built from a list of measured and predicted phases of these elements, in the same method. Most of those were relaxed by a learned potential and then loosely by DFT, which in a few left the potential's cell as it was.", "In our tests the cohesive energies of 22 transition metals missed by 0.4 eV per atom on average, and a compound carries its elements' errors in proportion.", "A label such as Ag1 counts that element's sites, in the structure's order.", "The formation energy is relative to bcc Na, fcc Ag, fcc In and solid Br₂.", "Our list of phases has no other structure of this formula, so none was compared.", "r²SCAN+rVV10 puts Cu's and Ag's filled d levels too high, so such a compound's gap is typically 1 to 2 eV too narrow, and can close."], "values": {"formation_energy_eV_per_atom": -0.911, "energy_above_hull_meV_per_atom": 26, "cohesive_energy_eV_per_atom": 2.81, "band_gap_eV": 1.7, "gap_is_direct": true, "least_direct_gap_eV": 1.7, "density_g_per_cm3": 5.0, "volume_Å3_per_atom": 27.66, "magnetic_order": "none", "dimensions_of_bonding": 3, "is_polar": true, "nearest_neighbours_Å": {"In–Br": 2.69, "Ag–Br": 2.77, "Na–Br": 2.87}, "neighbours": {"Na": "6 Br (3 at 2.87 and 3 at 2.98 Å) [NaBr₆ octahedron, angles 85 to 98°]", "Ag1": "6 Br (3 at 2.79 and 3 at 2.93 Å) [AgBr₆ octahedron, angles 82 to 99°]", "Ag2": "6 Br (3 at 2.77 and 3 at 3.00 Å) [AgBr₆ octahedron, angles 76 to 104°]", "In": "6 Br (3 at 2.69 and 3 at 2.70 Å) [InBr₆ octahedron]", "Br1": "1 In at 2.69 Å, 2 Ag at 2.77 and 2.93 Å and 1 Na at 2.98 Å", "Br2": "1 In at 2.70 Å, 2 Ag at 2.79 and 3.00 Å and 1 Na at 2.87 Å"}, "shortest_distances_of_other_pairs_Å": {"Na–Ag": 3.64, "Ag–In": 3.73}, "lowest_mixture_of_other_formulas": [{"formula": "AgBr", "space_group": "Fm-3m", "share_of_atoms": 0.4, "formation_energy_eV_per_atom": -0.436, "structure_is_from": "the Materials Project"}, {"formula": "InBr3", "space_group": "C2/m", "share_of_atoms": 0.4, "formation_energy_eV_per_atom": -1.007, "structure_is_from": "the Materials Project"}, {"formula": "NaBr", "space_group": "Fm-3m", "share_of_atoms": 0.2, "formation_energy_eV_per_atom": -1.8, "structure_is_from": "the Materials Project"}], "energy_above_that_mixture_meV_per_atom": 26}, "structure": {"cell": {"a": 7.07, "c": 19.171}, "sites": [["Na", "3a", 0, 0, 0], ["Ag", "3a", 0, 0, 0.1901], ["Ag", "3a", 0, 0, 0.7029], ["In", "3a", 0, 0, 0.5082], ["Br", "9b", 0.0255, 0.3409, 0.0971], ["Br", "9b", 0.0328, 0.6724, 0.2601]], "relaxed_in": "r²SCAN+rVV10", "before_relaxation": {"source": "a calculated one from the Alexandria database", "space_group": "R3", "cell": {"a": 7.218, "c": 19.576}, "sites": [["Na", "3a", 0, 0, 0], ["Ag", "3a", 0, 0, 0.1938], ["Ag", "3a", 0, 0, 0.707], ["In", "3a", 0, 0, 0.5108], ["Br", "9b", 0.0239, 0.3404, 0.1017], ["Br", "9b", 0.0405, 0.6785, 0.2635]]}}, "notes_on_the_results": {"notes": ["Through its 6 Br, Na shares a face with 1 Ag, edges with 3 Ag, and corners with 3 Ag and 6 In. Through its 6 Br, Ag1 shares a face with 1 Na, edges with 3 In, and corners with 3 Na and 6 Ag (Ag–Br–Ag 124 to 135°). Through its 6 Br, Ag2 shares a face with 1 In, edges with 3 Na, and corners with 6 Ag (Ag–Br–Ag 124 to 135°) and 3 In. Through its 6 Br, In shares a face with 1 Ag, edges with 3 Ag, and corners with 6 Na and 3 Ag.", "No moments survive from a start with parallel spins.", "The band gap is direct, at Γ."], "on_the_method": {"known_error": "On compounds with a large volume per atom in our tests, it missed measured formation enthalpies by 0.06 eV per atom and volumes by 1.7% on average. Its competing phases and elements may have used any of our builds. Put on one zero, their energies agreed within 0.13 meV per atom in nine of ten, but about one magnetic run in fifty ended in another state."}}, "run_times": {"relaxation_and_ground_state": ["The learned potential PET-MAD, first guess at the structure, which DFT may not use (10 atoms): 17 s on 4 vCPUs (AMD EPYC).", "r²SCAN+rVV10 single point, 2 runs (10 atoms): 17 s (50 k-points, spin-polarised) and 19 s (162 k-points) on 4 vCPUs (Intel Xeon).", "r²SCAN+rVV10 relaxation (10 atoms, 50 k-points, 5 steps): 9 s on 16 vCPUs (Intel Xeon).", "r²SCAN+rVV10 single point with band energies, 2 runs (10 atoms, 50 k-points): 11 s (bands at 3 k-points) and 23 s (bands at 40 k-points) on 4 vCPUs (Intel Xeon).", "Together these used 8.2 vCPU-minutes."]}}